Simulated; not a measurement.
{"formula": "Sc6Si2SbSe3", "space_group": "C2/m", "property": "electric field gradients and quadrupole couplings", "method": {"name": "r²SCAN", "program": "dft", "known_error": "In our tests on 74 crystals, 83 quadrupole couplings of various elements lay typically 10% from the measured ones, and within 25% four times in five, though small ones can be far off."}, "notes": ["The gradients are for atoms at rest. Vzz is the tensor's principal value of largest size. A coupling is the size of eQVzz/h, for the isotope's tabulated quadrupole moment Q (Stone, IAEA, INDC(NDS)-0833, 2021). A site's number counts its element's sites in the structure's order.", "Spin–orbit coupling is left out, which can move the gradients at and beside Sb. In our tests it moved some heavy elements' by next to nothing, and Bi's in Bi₂Se₃ by over half."], "caution": "Some of these results are doubtful; see the notes after them.", "structure": {"cell": {"a": 17.157, "b": 3.912, "c": 7.907, "beta": 103.74}, "sites": [["Sc", "4i", 0.1712, 0, 0.5761], ["Sc", "4i", 0.1717, 0, 0.1027], ["Sc", "4i", 0.4929, 0, 0.7376], ["Si", "4i", 0.3325, 0, 0.664], ["Sb", "2a", 0, 0, 0], ["Se", "2c", 0, 0, 0.5], ["Se", "4i", 0.3355, 0, 0.166]], "relaxed_in": "r²SCAN", "starting_structure": "a calculated one from the Alexandria database"}, "values": {"sites": {"Sc1": {"Vzz_1e21_V_per_m2": 0.42, "asymmetry": 0.38, "isotope": "45Sc", "quadrupole_coupling_size_MHz": 2.22, "highest_NQR_line_MHz": 0.469}, "Sc2": {"Vzz_1e21_V_per_m2": -0.31, "asymmetry": 0.45, "isotope": "45Sc", "quadrupole_coupling_size_MHz": 1.63, "highest_NQR_line_MHz": 0.341}, "Sc3": {"Vzz_1e21_V_per_m2": -0.39, "asymmetry": 0.14, "isotope": "45Sc", "quadrupole_coupling_size_MHz": 2.08, "highest_NQR_line_MHz": 0.445}, "Si": {"Vzz_1e21_V_per_m2": -0.44, "asymmetry": 0.03}, "Sb": {"Vzz_1e21_V_per_m2": -1.13, "asymmetry": 0.32, "Vzz_axis": "at 51° to its shortest bond (to Sc)", "isotope": "121Sb", "quadrupole_coupling_size_MHz": 14.8, "highest_NQR_line_MHz": 4.35}, "Se1": {"Vzz_1e21_V_per_m2": -1.73, "asymmetry": 0.14}, "Se2": {"Vzz_1e21_V_per_m2": -1.25, "asymmetry": 0.64}}}, "ground_state": {"method": "r²SCAN", "program": "dft", "energy_above_hull_meV_per_atom": 40, "magnetic_order": "none"}, "notes_on_the_results": {"notes": ["At Sb, a coarser mesh of k-points changes the gradient by 8%.", "By Löwdin's projections, Sb's p orbital along the axis of Vzz holds 1.38 electrons, and the two across it 1.34 each on average. These counts move charge from anions to cations, so they compare only between sites with like neighbours, and to about 0.03 electron. In our tests an imbalance of under 0.2 electron followed the gradient poorly.", "At Sc1, Sc2, Sc3, Si, Se1 and Se2, a coarser mesh of k-points may change the gradient by up to a quarter, or by 0.04 × 10²¹ V/m² where it is small."]}, "run_times": {"this_property": ["r²SCAN single point with electric field gradients, 2 runs (12 atoms): 14 s (405 k-points) and 44 s (756 k-points) on 16 vCPUs (Intel Xeon).", "r²SCAN single point (12 atoms, 405 k-points): 27 s on 16 vCPUs (Intel Xeon).", "Together these used 23 vCPU-minutes."]}}